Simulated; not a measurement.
{"formula": "CaMn3Br8", "space_group": "R-3m", "property": "relaxed structure and formation energy", "method": {"name": "r²SCAN+U+rVV10 (U = 1.7 eV on Mn)", "program": "dft", "known_error": "On oxides and halides with a U in our tests, it missed measured formation enthalpies by 0.03 eV per atom and volumes by 2% on average. Its competing phases and elements may have used any of our builds. Put on one zero, their energies agreed within 0.13 meV per atom in nine of ten, but about one magnetic run in fifty ended in another state."}, "notes": ["The hull is built from a list of measured and predicted phases of these elements, in the same method. Most of those were relaxed by a learned potential and then loosely by DFT, which in a few left the potential's cell as it was.", "The energies of the metals with a U, and of O₂, F₂ and Cl₂, each have a shift that is fitted to measured formation enthalpies.", "A label such as Br1 counts that element's sites, in the structure's order.", "The formation energy is relative to fcc Ca, Mn's fitted energy and solid Br₂.", "Its gap is called direct or indirect in the zone of the magnetic cell, which is twice as large as the crystal's primitive cell and folds its bands.", "In our tests on five chlorides and bromides, the gap in r²SCAN with a U was up to 1.5 eV too narrow.", "r²SCAN+U+rVV10 can choose the wrong magnetic order, or give one to a crystal that really has none."], "structure": {"cell": {"a": 7.894, "c": 18.83}, "sites": [["Ca", "3a", 0, 0, 0], ["Mn", "9e", 0.5, 0, 0], ["Br", "6c", 0, 0, 0.2534], ["Br", "18h", 0.1584, 0.8416, 0.5849]], "relaxed_in": "r²SCAN+U+rVV10 (U = 1.7 eV on Mn)", "before_relaxation": {"source": "a guess, made by putting other elements into another crystal's structure, and relaxing or resizing it with learned potentials", "space_group": "C2/m", "cell": {"a": 13.748, "b": 7.94, "c": 8.336, "beta": 124.05}, "sites": [["Ca", "2a", 0, 0, 0], ["Mn", "2b", 0, 0.5, 0], ["Mn", "4e", 0.25, 0.25, 0], ["Br", "4i", 0.2512, 0, 0.2241], ["Br", "4i", 0.2616, 0, 0.7877], ["Br", "8j", 0.0119, 0.2629, 0.7757]]}}, "values": {"formation_energy_eV_per_atom": -1.507, "energy_above_hull_meV_per_atom": 12, "band_gap_eV": 3.76, "gap_is_direct": true, "least_direct_gap_eV": 3.76, "density_g_per_cm3": 4.14, "volume_Å3_per_atom": 28.23, "magnetic_order": "antiferromagnetic", "kind_of_order_is_decided_in_this_method": true, "net_moment_μB_per_formula_unit": 0.0, "dimensions_of_bonding": 2, "is_polar": false, "nearest_neighbours_Å": {"Mn–Br": 2.71, "Ca–Br": 2.85}, "neighbours": {"Ca": "6 Br at 2.85 Å [CaBr₆ octahedron, angles 87 to 93°]", "Mn": "6 Br (4 at 2.71 and 2 at 2.73 Å) [MnBr₆ octahedron, angles 87 to 93°]", "Br1": "3 Mn at 2.73 Å", "Br2": "2 Mn at 2.71 Å and 1 Ca at 2.85 Å"}, "shortest_distances_of_other_pairs_Å": {"Ca–Mn": 3.95, "Mn–Mn": 3.95}, "lowest_mixture_of_other_formulas": [{"formula": "MnBr2", "space_group": "P-3m1", "share_of_atoms": 0.75, "formation_energy_eV_per_atom": -1.26}, {"formula": "CaBr2", "space_group": "R-3m", "share_of_atoms": 0.25, "formation_energy_eV_per_atom": -2.298, "structure_is_from": "Alexandria"}], "energy_above_that_mixture_meV_per_atom": 12}, "notes_on_the_results": {"notes": ["DFT reaches this structure both by itself and after a learned potential has taken the relaxation's first steps. No distortion of lower symmetry was looked for, except any that an order of spins or orbitals brings, so the crystal may be unstable against one.", "The crystal's relaxation began in space group C2/m with 12 atoms in the primitive cell, and ended within 0.03 Å of the higher symmetry of space group R-3m.", "Through its 6 Br, Ca shares edges with 6 Mn. Through its 6 Br, Mn shares edges with 2 Ca and 4 Mn.", "The strongest bonds, judged by their lengths, form layers, and the shortest contact between those is Br–Br at 3.86 Å.", "The CaBr₂ in the mixture lies 7 meV per atom below a measured form, which is in space group Pnnm (COD 4031227).", "No other structure of this formula was found to lie lower.", "Occupations of the d shells' natural orbitals, out of 1 for each spin, with U = 1.7 eV on Mn: Mn, majority 1.00 × 5 and minority 0.10 × 2, 0.02 × 3."]}, "run_times": {"relaxation_and_ground_state": ["The learned potential PET-OMat, first guess at the structure, which DFT may not use (12 atoms): 8 s on 4 vCPUs (Intel Xeon).", "r²SCAN+U+rVV10 single point, 6 runs (12 atoms, spin-polarised): from 9 s (3×3×3 k-mesh, light settings) to 24 s (32 k-points, light settings) on 4 vCPUs, summing to 91 s.", "r²SCAN+U+rVV10 single point, 11 runs (spin-polarised, light settings): from 6 s to 13 s (both of those: 24 atoms, 15 k-points) on 16 vCPUs, summing to 1.9 min.", "r²SCAN+U+rVV10 relaxation, 9 runs (spin-polarised): from 6 s (12 atoms, 16 k-points, 2 steps) to 30 s (24 atoms, 64 k-points, 2 steps) on 16 vCPUs, summing to 2.1 min.", "r²SCAN+U+rVV10 single point with band energies, 2 runs (24 atoms, 64 k-points, spin-polarised): 54 s (bands at 47 k-points) and 63 s (bands at 61 k-points) on 16 vCPUs.", "Together these used 1.7 vCPU-hours."]}}